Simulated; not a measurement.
{"formula": "LiTaO3", "space_group": "R3c", "property": "core-level binding energy in X-ray photoemission", "of": {"line": "O 1s"}, "method": {"name": "HSE06 without the valence electrons' spin–orbit coupling, with a core electron taken out of one atom in a supercell of 80 atoms, and the valence electrons relaxed (ΔSCF)", "program": "dft", "known_error": "In our tests without moments, this calculation in HSE06 missed 25 measured lines of B to Ti by 0.45 eV on average, mostly on the low side."}, "notes": ["The hole leaves the supercell charged. The DFT code adds 0.48 eV for its periodic images, with the electrons' permittivity of 4.6 that it gives in r²SCAN.", "Counted from the valence band's top, an energy tells as much of that top as of the atom's charge, and a spectrum that is counted from the Fermi level would lie higher.", "The energies are the calculation's own, with no measured line to set their scale. In the supercell, the DFT code's search for a lower state of the electrons was off. Satellites, vibrations and surfaces are left out.", "The remaining notes are on the crystal's structure and ground state.", "In a wide-gap oxide of Ti, V, Nb, Ta, Mo or W, the gap in r²SCAN is typically 0 to 15% below the measured edge of absorption, by our tests.", "With spin–orbit coupling a gap in r²SCAN is usually too narrow, so it needn't be nearer the real one than the gap without."], "caution": "The crystal's structure or ground state is in some doubt; see the notes after the results.", "structure": {"cell": {"a": 5.136, "c": 13.8}, "sites": [["Li", "6a", 0, 0, 0], ["Ta", "6a", 0, 0, 0.2168], ["O", "18b", 0.0471, 0.3437, 0.2856]], "relaxed_in": "r²SCAN", "starting_structure": "a measured one from the Crystallography Open Database"}, "values": {"binding_energy_from_the_valence_band_top_eV": 526.26, "counted_from": "the valence band's top"}, "ground_state": {"method": "r²SCAN", "program": "dft", "energy_above_hull_meV_per_atom": 0, "magnetic_order": "none"}, "notes_on_the_results": {"notes": ["The same calculation in plain r²SCAN gives 527.66 eV. Part of that difference is the core's own, and alike in all of the element's crystals.", "The remaining notes are on the crystal's structure and ground state.", "Learned potentials relaxed some other structures of this formula and put them higher, and DFT didn't calculate them, so one may still be lower."]}, "run_times": {"this_property": ["HSE06 single point (10 atoms, 72 k-points): 11 s on 16 vCPUs (AMD EPYC).", "r²SCAN DFPT permittivity and Born charges with their ground state (10 atoms, 108 k-points, 108-point k-mesh for the density and further k-points of its own for the field's response): 9 s on 4 vCPUs (AMD EPYC).", "pydefect, image-charge correction: 3 s on 4 vCPUs (Intel Xeon).", "HSE06 ΔSCF core-level binding energy from a ground state and a spin-polarised core-hole run (80 atoms, 9 k-points): 14 min on 32 vCPUs (AMD EPYC).", "r²SCAN single point (10 atoms, 72 k-points): 4 s on 4 vCPUs (AMD EPYC).", "r²SCAN ΔSCF core-level binding energy from a ground state and a spin-polarised core-hole run (80 atoms, 9 k-points): 67 s on 16 vCPUs (AMD EPYC).", "Together these used 7.8 vCPU-hours."]}}